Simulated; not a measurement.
{"property": "core-level binding energies and their shifts (XPS)", "surface": "Ir(111), with a quarter layer of O in fcc hollows (2×2)", "species": "SiMe2Cl2 (dichlorodimethylsilane), adsorbed whole. 1 of its Cl is bonded to 1 Ir of the surface.", "structure_from": "r²SCAN+rVV10 in our DFT code relaxed it, after a search with a learned potential. It's the lowest structure found in which the adsorbate stays whole, but the search also met a lower product of a reaction. In that functional it lies at -0.87 eV from the clean slab and the free adsorbate.", "series": ["Core levels after adsorption of the methylchlorosilanes on Ir(111), with a quarter layer of O in fcc hollows (2×2), changing the number of Cl"], "slab": "The slab was cut from the bulk crystal, with 4 atomic layers. The lowest 2 are held at the bulk's places. Here its cell has 64 Ir, 4 O, Si, 2 C, 6 H and 2 Cl in all, on 1.02 nm², which makes 0.98 of the added species per nm².", "definition": "A binding energy is the energy that takes one electron out of that atom's core shell, with the other electrons relaxed and the nuclei held, as in the main line of an X-ray photoelectron spectrum (XPS). It counts from the Fermi level. For a shift from a gas, the clean face's work function is added. A shift is this line less the other, so that a positive one is a higher binding energy. Its initial-state part is the change in the depth of the shell's Kohn–Sham level without a hole, and its final-state part is the rest, which is negative where the hole is better screened. Satellites, multiplets and vibrations are left out.", "method": "Plane-wave PAW DFT in VASP 6.6.1, in r²SCAN, RPBE and PBEsol, all on that one structure, with a cutoff of 450 eV, real-space projectors, Gaussian smearing of 0.15 eV, a shifted 3×3 mesh, and the Coulomb kernel cut off across the vacuum. The PAW files are Ir, O, Si_GW, C, H and Cl_GW. Each energy is the difference of two self-consistent total energies, with and without the hole (ΔSCF). The hole is spherical and has no spin, and the rest of the core is frozen. The runs have no spin. The electron goes to the Fermi level. Our own classical correction, for a charge and its mirror image with the calculated dipole, takes out the repulsion of the hole's periodic images. Charges are Bader's, from critic2, and count the hole's own. They're only a rough guide to a shift, since a hole makes its atom's basin swell, and the border between two atoms of one element moves easily. So a species' gain of Bader electrons overstates what the hole draws from the slab, most of all where its atom is bonded to the surface. A bond here is a distance within about 0.4 Å of the sum of two covalent radii.", "scale": "The calculation gives only differences, so each functional is made to match one measured line of each element, which no shift depends on: Si 2p3/2 at 107.1 eV in SiH4 gas (our estimate from the 107.3 eV that Ozaki et al., 2016 give for Si 2p, which we take for the doublet's centre); Cl 2p3/2 at 207.39 eV in HCl gas (as given by Beach, 1985); C 1s at 290.84 eV in CH4 gas (as given by Wang and Chong, 2025); Ir 4f7/2 at 60.8 eV from the Fermi level in iridium (as given by the X-Ray Data Booklet).", "known_errors": "Our lab check was on faces of metals, clean and with atoms or small molecules. r²SCAN missed 19 measured shifts of the substrate's own top atoms by 0.07 eV on average, or 20% of their mean size (RPBE by 0.06 eV and PBEsol by 0.06 eV), and by 0.1 at most, and had the right sign in 15 of the 15 of 0.2 eV or more. It missed 34 binding energies by 0.20 eV on average, or 0.05% (RPBE by 0.26 eV and PBEsol by 0.27 eV), and by 0.7 at most. In a change of those from one species or surface to another it missed by 0.29 eV, or 23% of the changes' mean size. That met our own marks. It had no case like this one, with such a species on this sort of substrate, so these values' errors may be larger. On the molecules by which we chose the PAW files, r²SCAN's shifts differed on average from those of all-electron PySCF, whose whole core relaxes, by 0.18 eV for Si (7%; 6 molecules; 0.11 eV in the final-state part alone), 0.09 eV for Cl (3%; 7 molecules; 0.03 eV in the final-state part alone) and 0.05 eV for C (1%; 10 molecules; 0.03 eV in the final-state part alone). No all-electron calculation has tested the frozen core of Ir. In tests on Al, Cu or Ru, a line moved by 0.02 eV on average and 0.07 at most with the holes twice as far apart, at the same coverage (6 holes, in PBEsol); by 0.01 eV on average and 0.02 at most with a finer k-mesh (6 holes, in PBEsol); by 0.04 eV on average and 0.14 at most with a cutoff of 600 eV and exact projectors (6 holes, in r²SCAN). At the top of a tall species the holes' distance moved one by 0.11 eV. No thicker slab of a metal was tested. No shift of a surface species from a free molecule was checked against measurements, and such a one also has the error of the face's vacuum level. The lines are for this coverage, and include the field of the species in the other cells. In three PBEsol tests outside metals, a quarter of the coverage moved a line by 0.14 to 0.37 eV, or 14 to 27% of the species' change to the vacuum level. A line also depends on its structure: bonds 0.02 Å shorter moved one molecule's Hf 4f by 0.22 eV.", "substrate": {"about": "Its own lines are of a hole in a supercell of 64 atoms of the bulk crystal, at the slab's calculated lattice. The scales' crystals have lattices of their own, so even a pure metal's line can differ a little from the one that sets its scale.", "binding_energy_eV": {"Ir 4f7/2": {"r²SCAN": 60.81, "RPBE": 60.81, "PBEsol": 60.81}}, "clean_face's_work_function_eV": {"r²SCAN": 5.71, "RPBE": 5.47, "PBEsol": 5.73}, "work_function_with_the_species_in_r²SCAN_eV": 5.1}, "lines": [{"line": "Si 2p3/2", "atom": "Si1", "which_is": "Si in SiMe2Cl2, bonded to 2 C and 2 Cl", "atoms_like_it_with_itself": 1, "bond_lengths_ang": {"C": [1.84, 1.84], "Cl": [2.06, 2.14]}, "height_over_the_clean_face's_outermost_heavy_atom_ang": 2.8, "binding_energy_eV": {"r²SCAN": 101.67, "RPBE": 101.62, "PBEsol": 101.54}, "shifts": [{"from": "free SiMe2Cl2's Si bonded to 2 C and 2 Cl", "eV": {"r²SCAN": -0.68, "RPBE": -0.8, "PBEsol": -0.71}, "initial-state_part_in_r²SCAN_eV": 1.07, "final-state_part_in_r²SCAN_eV": -1.75}], "in_r²SCAN": {"bader_charge_without_and_with_the_hole_e": [2.79, 1.85], "species'_gain_of_bader_electrons_with_the_hole": 0.45, "correction_for_the_hole's_images_already_included_eV": -0.16}}, {"line": "Cl 2p3/2", "atom": "Cl2", "which_is": "Cl in SiMe2Cl2, bonded to Si, and to Ir of the surface", "atoms_like_it_with_itself": 1, "bond_lengths_ang": {"Si": [2.14], "surface Ir": [2.55]}, "height_over_the_clean_face's_outermost_heavy_atom_ang": 1.3, "binding_energy_eV": {"r²SCAN": 199.28, "RPBE": 199.32, "PBEsol": 199.27}, "shifts": [{"from": "free SiMe2Cl2's Cl bonded to Si", "eV": {"r²SCAN": -0.82, "RPBE": -0.94, "PBEsol": -0.8}, "initial-state_part_in_r²SCAN_eV": 1.74, "final-state_part_in_r²SCAN_eV": -2.56}], "in_r²SCAN": {"bader_charge_without_and_with_the_hole_e": [-0.66, -0.07], "species'_gain_of_bader_electrons_with_the_hole": 0.35, "correction_for_the_hole's_images_already_included_eV": -0.09}}, {"line": "C 1s", "atom": "C3", "which_is": "C in SiMe2Cl2, bonded to 3 H and Si", "atoms_like_it_with_itself": 2, "bond_lengths_ang": {"H": [1.09, 1.09, 1.09], "Si": [1.84]}, "height_over_the_clean_face's_outermost_heavy_atom_ang": 2.7, "binding_energy_eV": {"r²SCAN": 284.05, "RPBE": 284.18, "PBEsol": 284.07}, "shifts": [{"from": "free SiMe2Cl2's C bonded to 3 H and Si", "eV": {"r²SCAN": -0.76, "RPBE": -0.83, "PBEsol": -0.77}, "initial-state_part_in_r²SCAN_eV": 0.77, "final-state_part_in_r²SCAN_eV": -1.53}], "in_r²SCAN": {"bader_charge_without_and_with_the_hole_e": [-0.78, -1.45], "species'_gain_of_bader_electrons_with_the_hole": 0.25, "correction_for_the_hole's_images_already_included_eV": -0.26}}, {"line": "Cl 2p3/2", "atom": "Cl4", "which_is": "Cl in SiMe2Cl2, bonded to Si", "atoms_like_it_with_itself": 1, "bond_lengths_ang": {"Si": [2.06]}, "height_over_the_clean_face's_outermost_heavy_atom_ang": 4.5, "doubt": "With a hole in every cell the work function is under 2 eV, so the species probably draws too many electrons. In one such test, putting the holes twice as far apart cut those by 30%, and the line by 0.11 eV.", "binding_energy_eV": {"r²SCAN": 199.75, "RPBE": 199.82, "PBEsol": 199.7}, "shifts": [{"from": "free SiMe2Cl2's Cl bonded to Si", "eV": {"r²SCAN": -0.36, "RPBE": -0.45, "PBEsol": -0.38}, "initial-state_part_in_r²SCAN_eV": 0.94, "final-state_part_in_r²SCAN_eV": -1.3}], "in_r²SCAN": {"bader_charge_without_and_with_the_hole_e": [-0.75, -0.05], "species'_gain_of_bader_electrons_with_the_hole": 0.39, "correction_for_the_hole's_images_already_included_eV": -0.46}}, {"line": "Ir 4f7/2", "atom": "Ir5", "which_is": "surface Ir bonded to 9 Ir, and to Cl of the species", "atoms_like_it_with_itself": 1, "bond_lengths_ang": {"Ir": "2.72 to 2.73", "species Cl": [2.55]}, "height_over_the_clean_face's_outermost_heavy_atom_ang": -1.2, "binding_energy_eV": {"r²SCAN": 60.31, "RPBE": 60.32, "PBEsol": 60.34}, "shifts": [{"from": "the substrate's own line", "eV": {"r²SCAN": -0.49, "RPBE": -0.49, "PBEsol": -0.46}, "initial-state_part_in_r²SCAN_eV": -0.5, "final-state_part_in_r²SCAN_eV": 0.01}], "in_r²SCAN": {"bader_charge_without_and_with_the_hole_e": [0.04, -0.12], "correction_for_the_hole's_images_already_included_eV": 0.0}}], "agreement_of_the_functionals": {"shifts_whose_sign_they_agree_on": 5, "shifts_whose_sign_they_disagree_on": 0, "their_mean_span": "0.09 eV, or 14% of the shifts' mean size"}, "clean_face's_top_atoms'_binding_energies_in_r²SCAN_eV": ["Ir bonded to O and 9 Ir, 1.2 Å deep: 60.71", "Ir bonded to 9 Ir, 1.3 Å deep: 60.08", "Ir bonded to 12 Ir, 3.4 Å deep: 60.88"], "structure": {"about": "In Å, with z along the outward normal. The atoms with lines are numbered, and the rest of the species and the slab's nearest atoms follow.", "cell_ang": [[10.844, 0.0, 0.0], [-5.422, 9.391, 0.0], [0.0, 0.0, 23.0]], "atoms": ["Si1 0.00 0.00 0.00", "Cl2 1.37 -0.81 -1.43", "C3 -1.59 -0.92 -0.11", "Cl4 0.94 -0.53 1.75", "Ir5 1.15 -0.69 -3.97", "C 0.00 1.84 -0.13", "H -0.51 2.18 -1.03", "H -0.52 2.25 0.74", "H 1.02 2.22 -0.13", "H -2.21 -0.66 0.76", "H -1.41 -1.99 -0.09", "H -2.14 -0.67 -1.01", "O -1.55 0.87 -2.77", "Ir 1.16 -2.25 -6.19", "Ir -0.19 0.09 -6.20", "Ir 2.51 0.09 -6.20", "Ir -1.57 -0.77 -3.98", "Ir -0.14 1.71 -3.98", "Ir -0.27 -3.01 -3.97", "Ir 2.58 -3.02 -3.97", "Ir 2.46 1.71 -3.97", "Ir 3.88 -0.76 -3.97", "O 3.86 0.88 -2.77", "O 1.15 -3.82 -2.77"]}, "run_times": ["the ground state of a slab in VASP, in PBEsol and then RPBE and then r²SCAN (79 atoms): 1,941 s on 16 vCPUs (AMD EPYC).", "a core hole of a slab in VASP, in PBEsol and then RPBE and then r²SCAN, 5 runs (79 atoms): 1,771 to 3,822 s each on 16 vCPUs (AMD EPYC, Intel Xeon)."]}